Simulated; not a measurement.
{"formula": "Cs3NaZn2H8", "space_group": "P-3m1", "property": "spin–orbit splittings at the band edges", "method": {"name": "r²SCAN with spin–orbit coupling", "program": "dft", "known_error": "In our tests on 11 semiconductors with no atom heavier than tellurium, r²SCAN's split-off energies were typically 5% under the measured ones (in Carrier and Wei, arXiv:cond-mat/0403409), while its gaps are usually too narrow, and its spin splittings have had only one test against measurement (Sakano et al., arXiv:1205.3005)."}, "notes": ["The bands, and so the gap, were made self-consistent with spin–orbit coupling, with no atom moved.", "The crystal has an inversion, which with time reversal keeps every level twofold, so no band's spins are split.", "The remaining notes are on the crystal's structure and ground state.", "The gap in r²SCAN is typically 20 to 30% too narrow, by our tests."], "values": {"r²SCAN_gap_without_the_coupling_eV": 4.17, "r²SCAN_gap_with_the_coupling_eV": 4.17, "valence_top_at": "Γ", "conduction_bottom_at": "Γ", "valence_spin_splitting_meV": 0, "valence_spin_splitting_coefficient_α_eV_Å": 0, "conduction_spin_splitting_meV": 0, "conduction_spin_splitting_coefficient_α_eV_Å": 0}, "structure": {"cell": {"a": 6.13, "c": 8.225}, "sites": [["Cs", "1a", 0, 0, 0], ["Cs", "2d", "1/3", "2/3", 0.3025], ["Na", "1b", 0, 0, 0.5], ["Zn", "2d", "1/3", "2/3", 0.7376], ["H", "2d", "1/3", "2/3", 0.9347], ["H", "6i", 0.1867, 0.8133, 0.6645]], "relaxed_in": "r²SCAN", "starting_structure": "a calculated one from the Alexandria database"}, "ground_state": {"method": "r²SCAN", "program": "dft", "energy_above_hull_meV_per_atom": 6, "magnetic_order": "none"}, "notes_on_the_results": {"notes": ["Without the coupling, neither edge is a threefold level that lies clear of the other bands, so no split-off energy is given."]}, "run_times": {"this_property": ["r²SCAN+SOC single point with band energies (14 atoms, 36 k-points, with a search for the band edges over many further k-points): 7 s on 16 vCPUs (Intel Xeon)."]}}